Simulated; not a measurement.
{"formula": "Ba4CaNb3O12", "space_group": "Im-3m", "property": "electric field gradients and quadrupole couplings", "method": {"name": "r²SCAN", "program": "dft", "known_error": "In our tests on 74 crystals, none a known magnet or with a U, 83 quadrupole couplings lay typically 10% from the measured ones, but small ones can be far off, and in four salts with nearly degenerate d orbitals Fe's Mössbauer splittings were mostly 1.6 to 3 times too large."}, "notes": ["The gradients are for atoms at rest. Vzz is the tensor's principal value of largest size. A coupling is the size of eQVzz/h, for the isotope's tabulated quadrupole moment Q (Stone, IAEA, INDC(NDS)-0833, 2021). A site's number counts its element's sites in the structure's order.", "The gradients are those of the magnetic state, whose order, uneven filling of the orbitals or slight distortion can give a site a gradient or an asymmetry that the structure's symmetry forbids. Where it makes a site's atoms differ, the largest is given. An NQR line leaves out the hyperfine field of that order, which would split it.", "The remaining notes are on the crystal's structure and ground state.", "Without a U, r²SCAN can turn an insulating oxide or halide with moments into a metal.", "r²SCAN can give a metal moments that are too large, or that the real one lacks, and can choose the wrong order."], "caution": "Some of these results are doubtful; see the notes after them.", "structure": {"cell": {"a": 8.328}, "sites": [["Ba", "8c", 0.25, 0.25, 0.25], ["Ca", "2a", 0, 0, 0], ["Nb", "6b", 0, 0.5, 0.5], ["O", "12d", 0.25, 0, 0.5], ["O", "12e", 0.2687, 0, 0]], "relaxed_in": "r²SCAN", "starting_structure": "a calculated one from the Alexandria database"}, "values": {"sites": {"Ba": {"Vzz_1e21_V_per_m2": 1.6, "asymmetry": 0.0, "isotope": "137Ba", "quadrupole_coupling_size_MHz": 9.13, "highest_NQR_line_MHz": 4.57}, "Ca": {"Vzz_1e21_V_per_m2": 0.0}, "Nb": {"Vzz_1e21_V_per_m2": -21.3, "asymmetry": 0.0, "Vzz_axis": "along ⟨100⟩ (towards a neighbouring O)", "isotope": "93Nb", "quadrupole_coupling_size_MHz": 164, "highest_NQR_line_MHz": 27.4}, "O1": {"Vzz_1e21_V_per_m2": 2.5, "asymmetry": 0.0, "isotope": "17O", "quadrupole_coupling_size_MHz": 1.55, "highest_NQR_line_MHz": 0.464}, "O2": {"Vzz_1e21_V_per_m2": -3.7, "asymmetry": 0.0, "isotope": "17O", "quadrupole_coupling_size_MHz": 2.29, "highest_NQR_line_MHz": 0.687}}}, "ground_state": {"method": "r²SCAN", "program": "dft", "energy_above_hull_meV_per_atom": 35, "magnetic_order": "ferromagnetic", "kind_of_order_is_decided_in_this_method": false}, "notes_on_the_results": {"notes": ["Among the atoms of Nb, Vzz lies along 3 different directions.", "By Löwdin's projections, Nb's d orbitals hold 3.16 electrons, and dxy + dx²−y² − (dxz + dyz)/2 − dz² is −0.07, with z along the axis of Vzz. These counts move charge from anions to cations, so they compare only between sites with like neighbours, and to about 0.03 electron. A positive imbalance makes Vzz more positive, but uneven p orbitals, which aren't counted, often outweigh it.", "At Ba, O1 and O2, a coarser mesh of k-points may change the gradient by up to a quarter, or by 0.04 × 10²¹ V/m² where it is small.", "The remaining notes are on the crystal's structure and ground state.", "The magnetic order is undecided, since the lowest states are too close to rank with confidence.", "The ground state's Fermi level lies about 0.4 eV above a gap of about 3.0 eV, with 1 electron between them for every 20 atoms. A functional without exact exchange, or a high symmetry, can spread out a carrier that the real crystal traps."]}, "run_times": {"this_property": ["r²SCAN single point with electric field gradients, 2 runs (20 atoms, spin-polarised): 20 s (7×7×7 k-mesh) and 26 s (9×9×9 k-mesh) on 16 vCPUs (AMD EPYC).", "r²SCAN single point (20 atoms, 7×7×7 k-mesh, spin-polarised): 26 s on 16 vCPUs (AMD EPYC).", "Together these used 19 vCPU-minutes."]}}